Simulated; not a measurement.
{"material": "amorphous Ti₀.₈Zr₀.₂O₂ on SiGe₃", "family": "amorphous insulators on silicon, germanium and other cubic channels", "design": {"channel": "SiGe3", "host": "Ti", "guest": "Zr", "share": 0.2, "nitrogen": 0}, "what": "one periodic stack of amorphous Ti₀.₈Zr₀.₂O₂ and SiGe₃(001), with two interfaces", "formula": "Ti32Zr8Ge64O96Si24", "method": "A stack is periodic, with two abrupt interfaces on SiGe₃(001), and has no native oxide, interlayer, hydrogen or fixed charge. The insulator has just enough extra anions to take the electrons of the faces' cut bonds. The channel is an unstrained, ordered cell of eight atoms, and not a random alloy. The insulator was melted and quenched between the faces by the learned potential PET-MAD, with every mass set to 25 u, under restraints that keep the channel whole, its back bonds free of anions, the anions apart and the film unpolarised. Then r²SCAN relaxed it for up to about eight steps at one k-point, with the channel's inner planes held, and lined up the two sides by the potentials at their atoms. The insulator's edges are medians over 6 cells of the glass alone, which PET-MAD quenched and r²SCAN relaxed. They are from PBE0 with 1/ε∞ of exact exchange, in one snapshot of PET-MAD's zero-point and 300 K vibrations. The channel's edges are HSE06's at r²SCAN's lattice, with the valence edge raised as spin–orbit coupling raises r²SCAN's. The code is our DFT code, but for the channel's lattice and spin–orbit shift and the glass's ε∞, which are VASP's.", "check_against_measurements": {"summary": "This method failed its check, against internal photoemission from one group on 12 channels and photoemission from seven groups on silicon. Between channels, a change in the insulator's conduction edge over the channel's valence edge was 0.68 eV off (root mean square), where 0.5 was allowed and predicting no change gives 0.70. A change of insulator was 0.69 eV off for electrons, against 0.64, and 0.87 for holes, against 0.92. Without silica, both were about twice as far off as predicting no change. Against internal photoemission, the conduction edges of insulators other than silica lay 0.5 eV too low on silicon, on average, and 0.5 eV too high on germanium. Barriers for holes were 0.7 eV too high on average, and Al₂O₃'s and HfO₂'s on silicon 0.9 to 2.3 eV too high. Nine of the alloy channels weren't compared, SiGe among them. The channel's gap, which the barrier for electrons subtracts, is unchecked, as are the density, the permittivity and the bonds.", "properties": {}}, "caveats": ["The potential feels no long-range field, and it sets where the ions near the interface end up, and so the interface's dipole. Melting eight pairs again in r²SCAN moved their mean barriers by up to 0.7 eV, and the standard errors leave that out.", "A stack has a gap if r²SCAN gives it over 0.3 eV at its one k-point. The others are averaged in, and the mean is unsound if they are the majority.", "By our own rule, a cell is partly crystallised if its cations' strongest Bragg peak is over half a perfect crystal's. Glassy ones have 0.15 to 0.4 of it, and some lie between.", "The hybrid's gaps of these glasses can miss those of real films by about 2 eV either way. Silica's is 9.9 eV against a measured 8.9 (Afanas'ev and Stesmans, 2000)."], "this_stack": {"electron_barrier_ev": 0.821, "hole_barrier_ev": 3.142, "r2scan_gap_at_one_k_point_ev": 0.423}, "mean_of_all_stacks": {"electron_barrier_ev": 0.874, "hole_barrier_ev": 3.089, "percent_with_a_gap": 90.0}, "partly_crystallised": false, "strongest_bragg_peak_of_the_cations": 0.321, "mean_atom_of_the_channel_faces": {"bonds_to_insulator_anions": 2.062, "bonds_to_insulator_cations": 0.0, "bonds_along_the_face": 0.0, "share_with_under_four_bonds": 0.062}, "largest_force_left_ev_angstrom": 0.096, "quench_ps": 13.8, "structure_from_learned_potential": {"lattice_angstrom": [[11.229, 0.0, 0.0], [0.0, 11.229, 0.0], [0.0, 0.0, 31.935]], "sites_fractional": [["Ge", 0.0254, 0.012, 0.4336], ["Ge", 0.231, 0.2223, 0.4355], ["Ge", 0.0253, 0.5122, 0.4538], ["Ge", 0.244, 0.73, 0.4377], ["Ge", 0.5169, 0.0184, 0.4371], ["Ge", 0.7311, 0.2362, 0.4325], ["Ge", 0.5247, 0.519, 0.4386], ["Ge", 0.7398, 0.7341, 0.444], ["Ge", 0.3736, 0.1178, 0.3917], ["Ge", 0.3771, 0.617, 0.3934], ["Ge", 0.8776, 0.1215, 0.3928], ["Ge", 0.8841, 0.6181, 0.4004], ["Si", 0.1256, 0.3816, 0.3977], ["Si", 0.1367, 0.8728, 0.3926], ["Si", 0.6294, 0.3835, 0.3919], ["Si", 0.6334, 0.8749, 0.3972], ["Si", 0.2511, 0.9968, 0.3496], ["Si", 0.2492, 0.495, 0.352], ["Si", 0.7495, 0.9967, 0.352], ["Si", 0.7562, 0.5055, 0.3524], ["Ge", 0.0031, 0.2566, 0.3528], ["Ge", 0.9998, 0.7501, 0.3536], ["Ge", 0.5003, 0.2538, 0.352], ["Ge", 0.5031, 0.7537, 0.3534], ["Ge", 0.1264, 0.1236, 0.3077], ["Ge", 0.3736, 0.3764, 0.3077], ["Ge", 0.1264, 0.6236, 0.3077], ["Ge", 0.3736, 0.8764, 0.3077], ["Ge", 0.6264, 0.1236, 0.3077], ["Ge", 0.8736, 0.3764, 0.3077], ["Ge", 0.6264, 0.6236, 0.3077], ["Ge", 0.8736, 0.8764, 0.3077], ["Ge", 0.0014, 0.9986, 0.2627], ["Ge", 0.2486, 0.2514, 0.2627], ["Ge", 0.0014, 0.4986, 0.2627], ["Ge", 0.2486, 0.7514, 0.2627], ["Ge", 0.5014, 0.9986, 0.2627], ["Ge", 0.7486, 0.2514, 0.2627], ["Ge", 0.5014, 0.4986, 0.2627], ["Ge", 0.7486, 0.7514, 0.2627], ["Ge", 0.3736, 0.1236, 0.2188], ["Ge", 0.3736, 0.6236, 0.2188], ["Ge", 0.8736, 0.1236, 0.2188], ["Ge", 0.8736, 0.6236, 0.2188], ["Si", 0.1264, 0.3764, 0.2188], ["Si", 0.1264, 0.8764, 0.2188], ["Si", 0.6264, 0.3764, 0.2188], ["Si", 0.6264, 0.8764, 0.2188], ["Si", 0.2486, 0.9986, 0.1758], ["Si", 0.2486, 0.4986, 0.1758], ["Si", 0.7486, 0.9986, 0.1758], ["Si", 0.7486, 0.4986, 0.1758], ["Ge", 0.0014, 0.2514, 0.1758], ["Ge", 0.0014, 0.7514, 0.1758], ["Ge", 0.5014, 0.2514, 0.1758], ["Ge", 0.5014, 0.7514, 0.1758], ["Ge", 0.1264, 0.1236, 0.1319], ["Ge", 0.3736, 0.3764, 0.1319], ["Ge", 0.1264, 0.6236, 0.1319], ["Ge", 0.3736, 0.8764, 0.1319], ["Ge", 0.6264, 0.1236, 0.1319], ["Ge", 0.8736, 0.3764, 0.1319], ["Ge", 0.6264, 0.6236, 0.1319], ["Ge", 0.8736, 0.8764, 0.1319], ["Ge", 0.9983, 0.9973, 0.0844], ["Ge", 0.2497, 0.2521, 0.0874], ["Ge", 0.9946, 0.5028, 0.0881], ["Ge", 0.2472, 0.7551, 0.0858], ["Ge", 0.4953, 0.004, 0.0891], ["Ge", 0.7513, 0.2557, 0.0827], ["Ge", 0.504, 0.4991, 0.0841], ["Ge", 0.7528, 0.7497, 0.0861], ["Ge", 0.362, 0.1148, 0.0435], ["Ge", 0.369, 0.622, 0.0423], ["Ge", 0.8682, 0.1168, 0.0376], ["Ge", 0.8537, 0.6017, 0.0412], ["Si", 0.126, 0.3818, 0.0474], ["Si", 0.1255, 0.8778, 0.0393], ["Si", 0.6362, 0.3913, 0.0359], ["Si", 0.6251, 0.8865, 0.0485], ["Si", 0.2441, 0.0026, 0.9924], ["Si", 0.2231, 0.5155, 0.0018], ["Si", 0.7124, 0.0105, 0.997], ["Si", 0.7247, 0.4836, 0.9716], ["Ge", 0.0337, 0.2312, 0.0046], ["Ge", 0.0137, 0.7141, 0.0049], ["Ge", 0.5097, 0.2337, 0.0065], ["Ge", 0.4799, 0.7828, 0.0071], ["O", 0.7334, 0.0286, 0.5084], ["O", 0.1243, 0.1197, 0.4555], ["O", 0.7083, 0.6257, 0.8785], ["O", 0.5994, 0.1428, 0.8472], ["O", 0.2364, 0.3658, 0.7342], ["O", 0.5466, 0.2449, 0.531], ["Ti", 0.6198, 0.7246, 0.8311], ["O", 0.9918, 0.4976, 0.6985], ["O", 0.8822, 0.532, 0.7873], ["O", 0.6142, 0.1153, 0.9822], ["O", 0.0225, 0.2706, 0.9501], ["Zr", 0.5821, 0.1779, 0.9135], ["O", 0.6067, 0.1464, 0.4482], ["O", 0.3615, 0.886, 0.9891], ["O", 0.4583, 0.7305, 0.7071], ["O", 0.848, 0.8519, 0.659], ["O", 0.5346, 0.5411, 0.6586], ["O", 0.123, 0.1808, 0.7888], ["O", 0.0134, 0.8237, 0.5634], ["Ti", 0.1888, 0.7283, 0.6784], ["O", 0.3143, 0.2595, 0.4798], ["Ti", 0.9319, 0.8881, 0.6097], ["O", 0.4679, 0.5136, 0.9068], ["O", 0.3398, 0.7198, 0.8998], ["O", 0.7788, 0.7894, 0.493], ["O", 0.4557, 0.9807, 0.4844], ["O", 0.8581, 0.4282, 0.9694], ["O", 0.986, 0.225, 0.8801], ["O", 0.0482, 0.8723, 0.8027], ["O", 0.6358, 0.3774, 0.8239], ["Ti", 0.107, 0.1433, 0.9187], ["O", 0.5342, 0.2567, 0.7684], ["Ti", 0.4162, 0.3308, 0.5157], ["O", 0.2902, 0.5931, 0.8125], ["Zr", 0.3885, 0.8805, 0.9217], ["Ti", 0.1887, 0.926, 0.8403], ["O", 0.822, 0.4367, 0.8681], ["Ti", 0.1475, 0.1615, 0.7317], ["O", 0.5683, 0.7752, 0.6251], ["O", 0.3009, 0.6992, 0.635], ["Ti", 0.1699, 0.4094, 0.5794], ["Ti", 0.127, 0.4093, 0.6889], ["O", 0.3099, 0.1464, 0.7272], ["O", 0.7965, 0.2087, 0.5675], ["Ti", 0.9783, 0.2099, 0.8218], ["O", 0.1158, 0.8389, 0.8809], ["Ti", 0.9857, 0.8675, 0.9131], ["O", 0.4368, 0.4769, 0.744], ["Ti", 0.3749, 0.5997, 0.8669], ["O", 0.1118, 0.3545, 0.8343], ["Zr", 0.163, 0.737, 0.5806], ["O", 0.1107, 0.5334, 0.7754], ["Ti", 0.7141, 0.3046, 0.772], ["O", 0.0826, 0.7793, 0.6387], ["O", 0.0129, 0.5964, 0.8557], ["O", 0.969, 0.0422, 0.6137], ["Ti", 0.8557, 0.9264, 0.5161], ["O", 0.2858, 0.4378, 0.9654], ["O", 0.3449, 0.9136, 0.8587], ["O", 0.473, 0.3104, 0.6905], ["O", 0.4585, 0.2671, 0.9542], ["O", 0.1497, 0.1284, 0.9848], ["O", 0.6693, 0.4139, 0.9294], ["Ti", 0.3916, 0.2839, 0.7386], ["O", 0.7557, 0.1897, 0.9173], ["Ti", 0.6186, 0.4704, 0.874], ["O", 0.0606, 0.292, 0.5692], ["Zr", 0.8662, 0.8981, 0.8165], ["Ti", 0.2734, 0.5214, 0.7565], ["O", 0.9512, 0.9174, 0.4674], ["O", 0.2589, 0.486, 0.8808], ["O", 0.0047, 0.0226, 0.9274], ["Ti", 0.4948, 0.2618, 0.8247], ["O", 0.1549, 0.077, 0.8592], ["O", 0.082, 0.0146, 0.7255], ["Ti", 0.3553, 0.3822, 0.9179], ["O", 0.5396, 0.7537, 0.5352], ["O", 0.6853, 0.9452, 0.8134], ["O", 0.8504, 0.8445, 0.8816], ["O", 0.2506, 0.9982, 0.9397], ["Ti", 0.6173, 0.8434, 0.5744], ["O", 0.0597, 0.7381, 0.7267], ["Ti", 0.859, 0.5774, 0.8398], ["O", 0.142, 0.5648, 0.5656], ["Zr", 0.4242, 0.8642, 0.7467], ["O", 0.7918, 0.8853, 0.575], ["O", 0.6943, 0.4085, 0.7297], ["O", 0.5166, 0.9543, 0.5649], ["O", 0.7231, 0.1531, 0.7483], ["O", 0.2644, 0.8997, 0.7834], ["O", 0.2568, 0.8485, 0.708], ["Ti", 0.9594, 0.5972, 0.7404], ["O", 0.3805, 0.1309, 0.8319], ["Ti", 0.4179, 0.8567, 0.5221], ["O", 0.6287, 0.8931, 0.7169], ["O", 0.9094, 0.0659, 0.823], ["Ti", 0.4638, 0.6873, 0.6529], ["O", 0.4697, 0.4561, 0.4847], ["O", 0.6278, 0.6263, 0.4556], ["O", 0.3423, 0.3308, 0.8064], ["Ti", 0.6982, 0.1848, 0.5234], ["O", 0.1797, 0.4174, 0.6371], ["O", 0.7133, 0.6269, 0.9647], ["Zr", 0.7004, 0.769, 0.926], ["O", 0.7442, 0.9208, 0.9588], ["O", 0.0734, 0.2562, 0.6938], ["O", 0.5286, 0.5855, 0.8369], ["Ti", 0.673, 0.0049, 0.7579], ["Ti", 0.9541, 0.1612, 0.5722], ["O", 0.5032, 0.0185, 0.9064], ["O", 0.7774, 0.7224, 0.813], ["O", 0.2887, 0.8344, 0.5568], ["Ti", 0.1247, 0.8781, 0.75], ["Ti", 0.1393, 0.5106, 0.8343], ["O", 0.1352, 0.6302, 0.4573], ["O", 0.2283, 0.5791, 0.7056], ["O", 0.1282, 0.6135, 0.9853], ["O", 0.4936, 0.3192, 0.881], ["O", 0.7727, 0.2791, 0.4833], ["Zr", 0.8643, 0.3241, 0.9159], ["O", 0.9592, 0.0622, 0.5306], ["O", 0.3161, 0.3749, 0.5581], ["O", 0.832, 0.9169, 0.7517], ["O", 0.5049, 0.0135, 0.7703], ["O", 0.8219, 0.6716, 0.722], ["Ti", 0.5502, 0.4471, 0.7039], ["Ti", 0.7815, 0.8207, 0.7074], ["O", 0.5852, 0.8245, 0.8755], ["O", 0.8662, 0.2911, 0.7941], ["O", 0.3347, 0.778, 0.4778], ["O", 0.5321, 0.7853, 0.953], ["Zr", 0.5094, 0.9841, 0.838], ["Ti", 0.2407, 0.2264, 0.8369], ["O", 0.2518, 0.2541, 0.8961], ["O", 0.959, 0.7664, 0.9555], ["O", 0.4982, 0.7951, 0.7983]]}, "structure_after_r2scan": {"lattice_angstrom": [[11.229, 0.0, 0.0], [0.0, 11.229, 0.0], [0.0, 0.0, 31.935]], "sites_fractional": [["Ge", 0.0232, 0.012, 0.4343], ["Ge", 0.2261, 0.2246, 0.4372], ["Ge", 0.0294, 0.5204, 0.4619], ["Ge", 0.2434, 0.7338, 0.4384], ["Ge", 0.5144, 0.0206, 0.4399], ["Ge", 0.7306, 0.2357, 0.4341], ["Ge", 0.5238, 0.5169, 0.4399], ["Ge", 0.739, 0.7309, 0.446], ["Ge", 0.3722, 0.1204, 0.3923], ["Ge", 0.375, 0.6162, 0.3948], ["Ge", 0.8758, 0.1218, 0.3937], ["Ge", 0.8894, 0.6126, 0.4007], ["Si", 0.1178, 0.3872, 0.3984], ["Si", 0.1349, 0.8735, 0.3934], ["Si", 0.6294, 0.3826, 0.3932], ["Si", 0.6302, 0.8745, 0.3982], ["Si", 0.2505, 0.9967, 0.3504], ["Si", 0.2477, 0.4935, 0.3528], ["Si", 0.7486, 0.996, 0.3527], ["Si", 0.7562, 0.5054, 0.3531], ["Ge", 0.0031, 0.2561, 0.3532], ["Ge", 0.999, 0.7493, 0.3541], ["Ge", 0.5008, 0.254, 0.3523], ["Ge", 0.5021, 0.752, 0.354], ["Ge", 0.1264, 0.1236, 0.3077], ["Ge", 0.3736, 0.3764, 0.3077], ["Ge", 0.1264, 0.6236, 0.3077], ["Ge", 0.3736, 0.8764, 0.3077], ["Ge", 0.6264, 0.1236, 0.3077], ["Ge", 0.8736, 0.3764, 0.3077], ["Ge", 0.6264, 0.6236, 0.3077], ["Ge", 0.8736, 0.8764, 0.3077], ["Ge", 0.0014, 0.9986, 0.2627], ["Ge", 0.2486, 0.2514, 0.2627], ["Ge", 0.0014, 0.4986, 0.2627], ["Ge", 0.2486, 0.7514, 0.2627], ["Ge", 0.5014, 0.9986, 0.2627], ["Ge", 0.7486, 0.2514, 0.2627], ["Ge", 0.5014, 0.4986, 0.2627], ["Ge", 0.7486, 0.7514, 0.2627], ["Ge", 0.3736, 0.1236, 0.2188], ["Ge", 0.3736, 0.6236, 0.2188], ["Ge", 0.8736, 0.1236, 0.2188], ["Ge", 0.8736, 0.6236, 0.2188], ["Si", 0.1264, 0.3764, 0.2188], ["Si", 0.1264, 0.8764, 0.2188], ["Si", 0.6264, 0.3764, 0.2188], ["Si", 0.6264, 0.8764, 0.2188], ["Si", 0.2486, 0.9986, 0.1758], ["Si", 0.2486, 0.4986, 0.1758], ["Si", 0.7486, 0.9986, 0.1758], ["Si", 0.7486, 0.4986, 0.1758], ["Ge", 0.0014, 0.2514, 0.1758], ["Ge", 0.0014, 0.7514, 0.1758], ["Ge", 0.5014, 0.2514, 0.1758], ["Ge", 0.5014, 0.7514, 0.1758], ["Ge", 0.1264, 0.1236, 0.1319], ["Ge", 0.3736, 0.3764, 0.1319], ["Ge", 0.1264, 0.6236, 0.1319], ["Ge", 0.3736, 0.8764, 0.1319], ["Ge", 0.6264, 0.1236, 0.1319], ["Ge", 0.8736, 0.3764, 0.1319], ["Ge", 0.6264, 0.6236, 0.1319], ["Ge", 0.8736, 0.8764, 0.1319], ["Ge", 0.9968, 0.9972, 0.0848], ["Ge", 0.2495, 0.2509, 0.0879], ["Ge", 0.9939, 0.5032, 0.0886], ["Ge", 0.2466, 0.7549, 0.0862], ["Ge", 0.4946, 0.0037, 0.0892], ["Ge", 0.7501, 0.2548, 0.0828], ["Ge", 0.5032, 0.4987, 0.0847], ["Ge", 0.7534, 0.7485, 0.0867], ["Ge", 0.3587, 0.1125, 0.0431], ["Ge", 0.3674, 0.6202, 0.0422], ["Ge", 0.8646, 0.1146, 0.037], ["Ge", 0.8491, 0.5972, 0.0412], ["Si", 0.1236, 0.3797, 0.0482], ["Si", 0.1213, 0.8749, 0.0399], ["Si", 0.6332, 0.3893, 0.036], ["Si", 0.6237, 0.8832, 0.0488], ["Si", 0.2373, 0.9995, 0.9939], ["Si", 0.219, 0.5139, 0.0032], ["Si", 0.7071, 0.0068, 0.9971], ["Si", 0.721, 0.4803, 0.9731], ["Ge", 0.0288, 0.2307, 0.0057], ["Ge", 0.0093, 0.7111, 0.0069], ["Ge", 0.5058, 0.2312, 0.0075], ["Ge", 0.4757, 0.7824, 0.0083], ["O", 0.7328, 0.0222, 0.5101], ["O", 0.1215, 0.12, 0.4565], ["O", 0.6982, 0.6191, 0.8786], ["O", 0.5885, 0.1366, 0.8483], ["O", 0.2254, 0.364, 0.7349], ["O", 0.5435, 0.241, 0.5324], ["Ti", 0.6079, 0.7175, 0.831], ["O", 0.9814, 0.4923, 0.6987], ["O", 0.8718, 0.5269, 0.7871], ["O", 0.608, 0.111, 0.9828], ["O", 0.0152, 0.2633, 0.9507], ["Zr", 0.5735, 0.1716, 0.9144], ["O", 0.6071, 0.1457, 0.4507], ["O", 0.3561, 0.8836, 0.9898], ["O", 0.4477, 0.7239, 0.7067], ["O", 0.8371, 0.8515, 0.6609], ["O", 0.5212, 0.5333, 0.659], ["O", 0.1089, 0.1724, 0.7901], ["O", 0.9986, 0.8267, 0.5624], ["Ti", 0.1796, 0.7264, 0.6774], ["O", 0.313, 0.2549, 0.4815], ["Ti", 0.9193, 0.8885, 0.6111], ["O", 0.4593, 0.5079, 0.9081], ["O", 0.3296, 0.7127, 0.9012], ["O", 0.7809, 0.7835, 0.4951], ["O", 0.4543, 0.9886, 0.4882], ["O", 0.8537, 0.4222, 0.9694], ["O", 0.9785, 0.2188, 0.8804], ["O", 0.0365, 0.8677, 0.8033], ["O", 0.6261, 0.3707, 0.8252], ["Ti", 0.1014, 0.1347, 0.9211], ["O", 0.5234, 0.2524, 0.7694], ["Ti", 0.4144, 0.3281, 0.5171], ["O", 0.2806, 0.5846, 0.8133], ["Zr", 0.3795, 0.8747, 0.9229], ["Ti", 0.1799, 0.9173, 0.8411], ["O", 0.8144, 0.431, 0.8684], ["Ti", 0.1339, 0.1534, 0.733], ["O", 0.5619, 0.7679, 0.6264], ["O", 0.2909, 0.6972, 0.635], ["Ti", 0.1651, 0.4068, 0.5805], ["Ti", 0.1156, 0.402, 0.6895], ["O", 0.2959, 0.1404, 0.7298], ["O", 0.789, 0.2051, 0.5694], ["Ti", 0.9652, 0.2034, 0.8227], ["O", 0.1072, 0.8316, 0.882], ["Ti", 0.9768, 0.8619, 0.9143], ["O", 0.4266, 0.4726, 0.7451], ["Ti", 0.3645, 0.5932, 0.868], ["O", 0.105, 0.3498, 0.8344], ["Zr", 0.1492, 0.7377, 0.5792], ["O", 0.1006, 0.5316, 0.7755], ["Ti", 0.7018, 0.3007, 0.7731], ["O", 0.0721, 0.7788, 0.6378], ["O", 0.003, 0.5919, 0.8553], ["O", 0.9588, 0.0412, 0.6159], ["Ti", 0.8585, 0.921, 0.5177], ["O", 0.28, 0.4346, 0.9664], ["O", 0.3354, 0.9061, 0.8596], ["O", 0.4587, 0.3032, 0.6922], ["O", 0.4522, 0.263, 0.955], ["O", 0.1446, 0.1262, 0.9856], ["O", 0.6629, 0.4127, 0.9303], ["Ti", 0.3784, 0.2781, 0.7405], ["O", 0.7465, 0.1864, 0.9178], ["Ti", 0.6095, 0.4654, 0.8755], ["O", 0.0546, 0.2909, 0.5717], ["Zr", 0.8543, 0.8919, 0.8174], ["Ti", 0.2628, 0.5199, 0.756], ["O", 0.9525, 0.9175, 0.4695], ["O", 0.2507, 0.4783, 0.8815], ["O", 0.996, 0.0167, 0.9294], ["Ti", 0.4831, 0.2559, 0.8256], ["O", 0.1479, 0.0689, 0.8605], ["O", 0.0698, 0.0071, 0.7263], ["Ti", 0.3477, 0.3765, 0.9191], ["O", 0.5346, 0.7576, 0.5353], ["O", 0.6746, 0.9408, 0.8141], ["O", 0.8421, 0.8372, 0.8823], ["O", 0.2411, 0.994, 0.9411], ["Ti", 0.6087, 0.8429, 0.5761], ["O", 0.048, 0.7332, 0.7269], ["Ti", 0.849, 0.5706, 0.8399], ["O", 0.1329, 0.5631, 0.5677], ["Zr", 0.4163, 0.8593, 0.7459], ["O", 0.781, 0.8856, 0.5775], ["O", 0.6812, 0.4037, 0.7306], ["O", 0.5053, 0.9524, 0.5691], ["O", 0.7115, 0.1477, 0.7502], ["O", 0.2539, 0.8885, 0.7843], ["O", 0.2464, 0.8444, 0.7083], ["Ti", 0.9485, 0.5929, 0.7403], ["O", 0.37, 0.1241, 0.8339], ["Ti", 0.4118, 0.8598, 0.523], ["O", 0.613, 0.8874, 0.7179], ["O", 0.8957, 0.0597, 0.8245], ["Ti", 0.4542, 0.6803, 0.6528], ["O", 0.4677, 0.4536, 0.4862], ["O", 0.6289, 0.6225, 0.4572], ["O", 0.3321, 0.3199, 0.8066], ["Ti", 0.6957, 0.1793, 0.524], ["O", 0.1748, 0.4119, 0.6386], ["O", 0.708, 0.6234, 0.9644], ["Zr", 0.6914, 0.7645, 0.9262], ["O", 0.7364, 0.918, 0.9583], ["O", 0.0618, 0.2498, 0.6952], ["O", 0.5175, 0.5789, 0.838], ["Ti", 0.6606, 0.9999, 0.7588], ["Ti", 0.9466, 0.1602, 0.574], ["O", 0.4932, 0.0118, 0.9075], ["O", 0.7664, 0.7171, 0.8135], ["O", 0.2788, 0.8315, 0.5566], ["Ti", 0.1143, 0.8705, 0.7508], ["Ti", 0.1296, 0.5055, 0.8341], ["O", 0.136, 0.6403, 0.4627], ["O", 0.2181, 0.5782, 0.7057], ["O", 0.1243, 0.6115, 0.9865], ["O", 0.4841, 0.3133, 0.8818], ["O", 0.7737, 0.2742, 0.4854], ["Zr", 0.8577, 0.3185, 0.9164], ["O", 0.9574, 0.0628, 0.5325], ["O", 0.3111, 0.3734, 0.5592], ["O", 0.8179, 0.9105, 0.7522], ["O", 0.4932, 0.0086, 0.772], ["O", 0.8098, 0.6668, 0.7221], ["Ti", 0.5369, 0.4396, 0.7044], ["Ti", 0.7665, 0.8154, 0.7081], ["O", 0.5746, 0.8177, 0.8753], ["O", 0.8546, 0.2869, 0.7951], ["O", 0.34, 0.7842, 0.4767], ["O", 0.5238, 0.7801, 0.9535], ["Zr", 0.4995, 0.9782, 0.8391], ["Ti", 0.229, 0.2173, 0.8389], ["O", 0.2421, 0.248, 0.8975], ["O", 0.9533, 0.7631, 0.957], ["O", 0.4892, 0.788, 0.7974]]}, "definitions": "The barrier for holes is the channel's valence edge less the insulator's, and that for electrons is the insulator's conduction edge less the channel's. By our own rule, the glass's valence edge passes over one filled level for every 20 anions, which in oxides usually puts it 0.2 to 0.7 eV under the highest, and with nitrogen can put it further. Its conduction edge passes over up to as many empty levels that are spread over fewer than ten atoms.", "run_times": ["r²SCAN and HSE06 on the channel's crystal in our DFT code (8 atoms): 227 s on 16 vCPUs (AMD EPYC).", "melt, quench and vibrations of the glass with PET-MAD, 6 runs (105 atoms): 916 to 2,461 s each on 4 vCPUs (AMD EPYC, Intel Xeon).", "r²SCAN relaxation of the glass in our DFT code, 6 runs (105 atoms): 199 to 940 s each on 16 vCPUs (AMD EPYC, Intel Xeon).", "levels of the glass in our DFT code, once with HSE06 and twice with dielectric-dependent PBE0, 6 runs (105 atoms): 274 to 733 s each on 16 vCPUs (AMD EPYC, Intel Xeon).", "melt and quench of the insulator on the channel with PET-MAD, 10 runs (224 atoms): 1,045 to 4,092 s each on 16 vCPUs (AMD EPYC).", "r²SCAN relaxation of the stack in our DFT code, 10 runs (224 atoms): 155 to 643 s each on 16 vCPUs (AMD EPYC, Intel Xeon)."]}